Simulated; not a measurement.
{"title": "Selective deposition: Mo(CO)₆ [hexacarbonylmolybdenum] on a layer of the inhibitor tBuCOOH [pivalic acid] on amorphous SiO₂ with 4.1 OH per nm²", "layer": {"each_molecule_binds_by": "tBuCOOH + OH* → C₅H₉O₂* + H₂O", "molecules_in_the_full_cell": 4, "molecules_per_nm2": 2.8, "note": "The layer is taken as given here, whether or not it would form and last at a process's temperature."}, "notation": "A star marks what is bound to the surface, and an inhibitor's group is written as its formula in square brackets.", "series": [{"series": "Selective deposition: Mo(CO)₆ [hexacarbonylmolybdenum] on a layer of tBuCOOH [pivalic acid] on each surface", "what_changes": "the surface"}, {"series": "Selective deposition: each precursor on a layer of tBuCOOH [pivalic acid] on amorphous SiO₂ with 4.1 OH per nm²", "what_changes": "the precursor"}, {"series": "Selective deposition: Mo(CO)₆ [hexacarbonylmolybdenum] on a layer of each inhibitor on amorphous SiO₂ with 4.1 OH per nm²", "what_changes": "the inhibitor"}], "method": {"slab": "The slab was cut from a glass that the learned potential PET-MAD-S 1.6 quenched from the melt, and that r²SCAN+rVV10 relaxed to zero stress. Its lower part is held, and the cut bonds there are capped with H or OH. That potential chose which silanols to condense, and annealed the top, and r²SCAN+rVV10 then chose among several forms. Learned potentials proposed the layer's packing. For this record DFT relaxed all but the 34 held atoms of the slab's 157 (Si₂₉C₂₀H₄₄O₆₄), in a periodic cell of 12.05 by 12.04 Å at 91° (1.45 nm²) that is 30 Å high. Those atoms and that height are the full layer's.", "dft": "Plane-wave PAW DFT, with a cutoff of 540 eV (around which the plane waves fade out), the Γ point alone, Gaussian smearing of 0.01 eV and a dipole correction. Each gas is one molecule in a box, at the same cutoff. Structures were converged on r²SCAN+rVV10's own forces, to 0.05 eV/Å, or at worst 0.1, unless a doubt says otherwise, by our optimiser, in which a learned potential only chooses the next point. Each energy is then a single point with a search for lower electronic states, magnetic ones included. The values in HSE06-D3(BJ), optB88-vdW, rev-vdW-DF2 and ωB97M-V are such single points on r²SCAN+rVV10's structures, and not those methods' own minima or saddles.", "search": "The structures were proposed by the potential PET-MAD (PET-MAD-S 1.6, learned from r²SCAN without spin), with D3(BJ) added. For binding, the whole precursor was dropped on the layer from up to 32 starts, and the lowest were briefly annealed with the layer. A reaction's own start counts as bound too, unless the potential's way in to it has a hump that would hinder it. A lower start behind such a hump is noted, or listed as a reaction if it binds by over 1.8 eV. Each search's energies count from the lowest, in DFT, of a few forms of the layer alone, among them any lower one that it had itself made. These reactions were searched, unless a note says otherwise: the sort that is fastest on the clean face and up to two others, at the roomiest places that the layer leaves, and the likeliest of a few sorts of attack on the inhibitor. For each, the precursor was lowered into the layer from up to 32 starts, held with its bonds half made, and annealed. The lowest structures were climbed to saddles, or scanned along those bonds. Where the top was low, the precursor was also drawn back out by stages, to look for a higher point on its way in. DFT then converged the best path's top and its products, but didn't follow the path between them. A saddle has a negative curvature in DFT along the reacting bonds, and may have soft unstable motions besides. Where none was reached, the top is a structure that springs held, without the springs' energy, which can lie above or below the true saddle. Where the way in has a top too, the values are for the one whose free energy at 500 K is estimated to be higher, and each rate takes whichever is higher by its own method and temperature. A second learned potential also annealed some of the best structures, and its structure is used where DFT found that clearly lower. A lower pose or path, or another reaction altogether, may exist.", "states": "All of these are r²SCAN+rVV10's, unless a key names another method. An atom's number is its place in the cell, and a bonded neighbour is any atom within about 1.3 times the sum of the covalent radii, which at a saddle can be a mere contact. Energies count from the surface before the step, with any arriving gas far away. A slab's gap and edges are those of the whole thin slab at its k-points, surface states and underside included, so they aren't the material's own. The dipole is the whole cell's, and is positive where its positive end is on top. The room above a site is the mean distance to the inhibitors' nearest heavy atom from points 1.5, 3 and 4.5 Å above it, each counted up to 6 Å. Positions are those of the precursor and the atoms that hold it, with the vacuum along +z.", "rates": "Rates are by transition-state theory, from each named method's energies on r²SCAN+rVV10's structures, with a value for each temperature. The spread is the range of the methods' logarithms. rev-vdW-DF2 and optB88-vdW are close kin, so their agreement shows little. Gases are ideal, with their translation, rigid rotation, symmetry number and spin. Calculated vibrations are r²SCAN+rVV10's harmonic ones, of the whole molecule and of the surface's light atoms that it engages. A small imaginary one counts as real, and any under 50 cm⁻¹ is raised to that. Estimated vibrations come from a rule of ours, which turns a gas's rigid motions into soft vibrations and is fitted to calculated ones, so their prefactors are only typical ones. On 919 calculated states, most of them outside that fit, it misses the free energy's thermal part by 12% on average (about 13-fold in a rate at 280 °C), and by far more with bulky ligands, so it's shifted to match a like calculated state where there is one. For a bulky precursor that is bonded or reacting on an insulator's layer, that shift instead comes from fits of ours to how tightly its structure is held, made on about 4,000 calculated states. With each face left out in turn, they miss those states' thermal part by 5% on average (about threefold in a rate at 250 °C). They're less sure in the most crowded states, and at a top that is no saddle. Every site is taken to cover 0.2 nm², to match the calculated one, to ignore its neighbours and to trap each molecule that strikes it while it's empty. Desorption follows from that by detailed balance. “At once” marks a constant over kT/h, about 10¹³ s⁻¹, where this theory fails and no spread is given. A reaction's rate is how fast an unreacted site is converted for good, if that were its only reaction. A product can fall back until its by-product leaves, or until a further step uses it up, which is assumed to take a second. Only the time that a site spends unreacted is counted, so a rate can exceed that step's. The rate includes the wait for a molecule, so it can't exceed the collisions, and methods that all reach that limit may still differ on the barrier. Tunnelling, other conformers and a weakly bound molecule's free gliding are left out, so the spread isn't the whole error. These are single steps on an ideal face, and not rates of growth."}, "known_errors": ["This method's transition states missed our check against measurements: r²SCAN+rVV10 put 18 of 19, mostly of small molecules on silicon and metals, lower against the gas than experiments do, and was off by 0.38 eV on average (76% of their mean size, or 3.7 decades in a rate at 250 °C), and rev-vdW-DF2 by 0.30 eV (59%). A second check judged r²SCAN+rVV10's mean errors by pass marks that we fixed beforehand. Its measurements are mostly of small molecules, and its desorptions mostly of weakly bound ones, near 200 K. The 55 free-energy barriers to desorption from metals were 22% off, mostly too high, which passes, but is no better than guessing one value for all (rev-vdW-DF2 was 30% off, mostly too low, and misses). Without Au and Ag r²SCAN+rVV10's error is 32%, which would miss. The 31 on bare oxides and graphite were 18% off, which passes (rev-vdW-DF2 was 29% off, and misses). The 20 prefactors of desorption were 1.5 decades off, mostly too high, which only just passes, but is no better than guessing one value for all. The 16 free-energy barriers to a first reaction on metals were 26% off, mostly too low, which misses (rev-vdW-DF2 was 26% off, mostly too low, and misses). The 14 free-energy barriers to a layer's decomposition on metals were 51% off, mostly too high, which misses, and is no better than guessing one value for all (rev-vdW-DF2 was 50% off, and misses). The worst was four times too high, in a perfect layer that left its fragments no free site, and 3 more layers gave no value. The 10 chances that a precursor reacts at a collision were 4.2 decades off, too high in 8, which misses, and is no better than guessing one value for all (rev-vdW-DF2 was 4.0 decades off, too high in 8, and misses). About half of those references are our estimates from the dose that saturates a face, whereas the calculation is for its best site. The 12 chances that H₂ or CH₄ reacts at a collision with a metal were 1.6 decades off, too high in 12, which passes (rev-vdW-DF2 was 1.0 decades off, too high in 10, and passes). The 43 full layers' densities were 27% off, which misses. On metals the outcome was right for 42 of 43 molecules that react on heating, and 18 of 27 that leave whole, which misses. Another 5 of its slowest cases hadn't ended. No rate was checked for a precursor of Mo, Ru or Hf, on a native oxide, or for any precursor on a layer.", "The layer is one packing in a small periodic cell, on an ideal slab, and a missing molecule repeats in every cell. A real layer has a range of gaps, and boundaries and dirt, and can spread aside to make room. A co-reactant can also change it, as by hydrolysing a silane's remaining ligands. So these numbers don't say whether a real film grows. No barrier in a layer has been checked against a measurement.", "Forty cases on layers were searched again, from another seed and with twice the effort. In r²SCAN+rVV10, 76 bound states moved by 0.06 eV on average (5% of the binding), and three were lower by 0.2 to 0.9 eV. 126 reactions' tops moved by 0.15 eV (13% of their mean distance from the gas's level): 12 were lower by 0.2 to 1.3 eV, and 14 higher by 0.2 to 1.0. So the fastest rate at 250 °C moved over a hundredfold on 17 of 75 faces. Both searches share their potentials and their rules for sites, and can miss the same path.", "Outside the rates, energies are electronic ones, extrapolated to no smearing, with no zero-point, thermal or entropy terms and no spin–orbit coupling. They hold for this slab and coverage, and the slab's size wasn't varied for this case.", "These are calculated steps on ideal slabs, and no forecast of whether or where a film grows, even where the methods agree. A rule that we built on such steps called 22 of 50 published cases of selective deposition rightly (44%), where always saying “no selectivity” gets 25.", "The SiO₂ slab isn't in its lowest form. The values here count from the slab as it was prepared, unless they say otherwise."], "doubts": ["This is one patch of 1.5 nm² of one glass, whose sites differ from each other and from other patches'. It has strained small rings, and hollows about 5 Å deep."], "on_the_full_layer": {"the_layer_alone": {"room_above_the_roomiest_site_Å": 3.4, "gap_eV": {"r²SCAN+rVV10": 5.18, "HSE06-D3(BJ)": 6.57}, "band_edges_from_the_vacuum_eV": {"r²SCAN+rVV10": {"highest_filled": -6.33, "lowest_empty": -1.15}, "HSE06-D3(BJ)": {"highest_filled": -7.2, "lowest_empty": -0.63}}, "dipole_e_Å": 0.52}, "binding": {"value": {"quantity": "adsorption energy of the whole precursor, which is negative where it binds", "eV": {"r²SCAN+rVV10": -0.55, "HSE06-D3(BJ)": -0.57, "optB88-vdW": -0.74, "rev-vdW-DF2": -0.48, "ωB97M-V": -0.6}, "agreement": "The slab's 5 methods with dispersion agree on the sign, and span 0.26 eV, or 47% of r²SCAN+rVV10's value."}, "held_by": "no bond or hydrogen bond, going by distances", "shortest_distances_Å": {"its O to the face's O": 2.96}, "height_of_its_Mo_above_the_undisturbed_layer's_highest_heavy_atom_Å": 1.3, "bader_charge_of_the_bound_molecule_e": -0.03}, "reactions": [{"sort": "loss of its CO to the gas", "equation": "Mo(CO)₆ → Mo(CO)₅* + CO", "outcome": "DFT converged a saddle, which in the learned potential leads from the whole precursor to the products. On the way in between the inhibitors, the potential found no hump that lay above both its own top of the reaction and a level 1.1 eV under the gas.", "values": [{"quantity": "energy of the saddle, from the layer and the gas apart", "eV": {"r²SCAN+rVV10": 1.46, "HSE06-D3(BJ)": 1.53, "optB88-vdW": 1.23, "rev-vdW-DF2": 1.74, "ωB97M-V": 1.24}, "agreement": "The slab's 5 methods with dispersion agree on the sign, and span 0.51 eV, or 35% of r²SCAN+rVV10's value."}, {"quantity": "barrier, from the bound precursor to the saddle", "eV": {"r²SCAN+rVV10": 2.01, "HSE06-D3(BJ)": 2.1, "optB88-vdW": 1.97, "rev-vdW-DF2": 2.22, "ωB97M-V": 1.84}, "agreement": "The slab's 5 methods with dispersion span 0.38 eV, or 19% of r²SCAN+rVV10's value."}, {"quantity": "that top less the same reaction's on the clean face, each from its own reactants apart, in its own cell and at its own best site, which needn't be the same one", "eV": {"r²SCAN+rVV10": 1.08, "HSE06-D3(BJ)": 1.28, "optB88-vdW": 1.09, "rev-vdW-DF2": 1.22, "ωB97M-V": 1.02}, "agreement": "The slab's 5 methods with dispersion agree on the sign, and span 0.26 eV, or 24% of r²SCAN+rVV10's value."}, {"quantity": "reaction energy with all the products on the surface, from the layer and the gas apart", "eV": {"r²SCAN+rVV10": 1.08, "HSE06-D3(BJ)": 1.21, "optB88-vdW": 0.9, "rev-vdW-DF2": 1.43, "ωB97M-V": 0.78}, "agreement": "The slab's 5 methods with dispersion agree on the sign, and span 0.65 eV, or 60% of r²SCAN+rVV10's value."}, {"quantity": "reaction energy with its last product in the gas, from the layer and the gas apart", "eV": {"r²SCAN+rVV10": 1.3, "HSE06-D3(BJ)": 1.39, "optB88-vdW": 1.2, "rev-vdW-DF2": 1.6, "ωB97M-V": 1.03}, "agreement": "The slab's 5 methods with dispersion agree on the sign, and span 0.57 eV, or 44% of r²SCAN+rVV10's value."}], "states": [{"state": "the reaction's top", "energy_eV": 1.46, "lengths_Å": {"Mo158–O76": 3.01, "Mo158–C159": 3.11}, "height_of_its_Mo_above_the_undisturbed_layer's_highest_heavy_atom_Å": -2.0, "bonded_neighbours_Å": {"O76": "Si67 1.61, Si69 1.62", "Mo158": "C169 1.92, C165 2.02, C161 2.05, C167 2.05, C163 2.06", "C159": "O160 1.13"}, "bader_charges_e": {"O76": -1.68, "Mo158": 1.44, "C159": 1.18}, "gap_eV": {"r²SCAN+rVV10": 2.64, "HSE06-D3(BJ)": 3.38}, "dipole_e_Å": -0.13}, {"state": "the products on the surface", "energy_eV": 1.08, "lengths_Å": {"Mo158–O76": 2.52, "Mo158–C159": 5.05}, "height_of_its_Mo_above_the_undisturbed_layer's_highest_heavy_atom_Å": -2.3, "bonded_neighbours_Å": {"O76": "Si67 1.63, Si69 1.64, Mo158 2.52", "Mo158": "C169 1.93, C165 2.01, C161 2.05, C167 2.05, C163 2.05, O76 2.52", "C159": "O160 1.13"}, "bader_charges_e": {"O76": -1.67, "Mo158": 1.44, "C159": 1.22}, "gap_eV": {"r²SCAN+rVV10": 2.96, "HSE06-D3(BJ)": 3.7}, "dipole_e_Å": -0.19}, {"state": "the surface without what leaves", "energy_eV": 1.3, "lengths_Å": {"Mo158–O76": 2.49}, "height_of_its_Mo_above_the_undisturbed_layer's_highest_heavy_atom_Å": -2.4, "bonded_neighbours_Å": {"O76": "Si67 1.63, Si69 1.64, Mo158 2.49", "Mo158": "C169 1.93, C165 2.02, C161 2.04, C167 2.05, C163 2.05, O76 2.49"}, "bader_charges_e": {"O76": -1.67, "Mo158": 1.44}, "gap_eV": {"r²SCAN+rVV10": 2.94, "HSE06-D3(BJ)": 3.68}, "dipole_e_Å": -0.17}]}, {"sort": "an attack at a lone pair of the inhibitor's O", "equation": "[C₅H₉O₂]* + Mo(CO)₆ → [C₅H₉O₂]Mo(CO)₅* + CO"}], "rates": {"celsius": [150, 250, 350], "gas_pressure_Pa": 10, "log10_collisions_with_a_site_per_second": [4.2, 4.2, 4.1], "the_whole_molecule": {"vibrations": "estimated", "entropy_of_adsorption_J_per_mol_K_at_250_C_and_1_bar": -162, "desorption": {"log10_prefactor_per_second_at_250_C": 16.4, "arrhenius_activation_energy_eV_at_250_C": {"r²SCAN+rVV10": 0.44, "rev-vdW-DF2": 0.36, "optB88-vdW": 0.63, "HSE06-D3(BJ)": 0.46, "ωB97M-V": 0.49}, "log10_rate_constant_per_second": {"r²SCAN+rVV10": [11.2, 12.2, 12.9], "rev-vdW-DF2": [12.1, 12.9, "at once"], "optB88-vdW": [8.9, 10.4, 11.3], "HSE06-D3(BJ)": [10.9, 12.0, 12.7], "ωB97M-V": [10.6, 11.7, 12.5], "spread": [3.2, 2.5, null]}}, "log10_share_of_sites_taken_if_it_did_not_react": {"r²SCAN+rVV10": [-7.0, -8.0, -8.7], "rev-vdW-DF2": [-7.9, -8.8, -9.3], "optB88-vdW": [-4.7, -6.2, -7.2], "HSE06-D3(BJ)": [-6.7, -7.8, -8.6], "ωB97M-V": [-6.4, -7.6, -8.3], "spread": [3.2, 2.6, 2.1]}}, "reactions": [{"equation": "Mo(CO)₆ → Mo(CO)₅* + CO", "vibrations": "estimated", "over_its_transition_state_from_the_bound_molecule": {"log10_prefactor_per_second_at_250_C": 11.9, "log10_rate_constant_per_second": {"r²SCAN+rVV10": [-11.8, -7.3, -4.2], "rev-vdW-DF2": [-14.3, -9.3, -5.9], "optB88-vdW": [-11.4, -7.0, -3.9], "HSE06-D3(BJ)": [-12.9, -8.2, -5.0], "ωB97M-V": [-9.8, -5.6, -2.8], "spread": [4.5, 3.7, 3.1]}}, "log10_rate_per_site_per_second_if_it_were_the_only_reaction": {"r²SCAN+rVV10": [-18.8, -15.3, -12.9], "rev-vdW-DF2": [-22.2, -18.1, -15.3], "optB88-vdW": [-16.1, -13.2, -11.1], "HSE06-D3(BJ)": [-19.7, -16.0, -13.5], "ωB97M-V": [-16.2, -13.2, -11.2], "spread": [6.1, 4.9, 4.2]}}, {"equation": "[C₅H₉O₂]* + Mo(CO)₆ → [C₅H₉O₂]Mo(CO)₅* + CO, where the inhibitor's group is in square brackets", "vibrations": "calculated and estimated", "over_its_transition_state_from_the_bound_molecule": {"log10_prefactor_per_second_at_250_C": 12.7, "arrhenius_activation_energy_eV_at_250_C": {"r²SCAN+rVV10": 1.45, "rev-vdW-DF2": 1.46, "optB88-vdW": 1.33, "HSE06-D3(BJ)": 1.45, "ωB97M-V": 1.39}, "log10_rate_constant_per_second": {"r²SCAN+rVV10": [-4.6, -1.3, 0.9], "rev-vdW-DF2": [-4.7, -1.4, 0.9], "optB88-vdW": [-3.2, -0.1, 1.9], "HSE06-D3(BJ)": [-4.6, -1.3, 0.9], "ωB97M-V": [-3.9, -0.7, 1.4], "spread": [1.5, 1.3, 1.0]}}, "log10_reverse_rate_constant_per_second": {"r²SCAN+rVV10": [9.0, 9.7, 10.2], "rev-vdW-DF2": [9.1, 9.8, 10.3], "optB88-vdW": [9.0, 9.7, 10.2], "HSE06-D3(BJ)": [8.9, 9.7, 10.1], "ωB97M-V": [8.5, 9.3, 9.8], "spread": [0.6, 0.5, 0.5]}, "log10_chance_that_a_colliding_molecule_reacts_before_it_leaves": {"r²SCAN+rVV10": [-15.8, -13.5, -11.9], "rev-vdW-DF2": [-16.8, -14.3, -12.6], "optB88-vdW": [-12.1, -10.5, -9.4], "HSE06-D3(BJ)": [-15.6, -13.3, -11.8], "ωB97M-V": [-14.5, -12.5, -11.1], "spread": [4.7, 3.8, 3.2]}, "log10_rate_per_site_per_second_if_it_were_the_only_reaction": {"r²SCAN+rVV10": [-11.6, -9.4, -7.8], "rev-vdW-DF2": [-12.6, -10.1, -8.5], "optB88-vdW": [-7.9, -6.4, -5.3], "HSE06-D3(BJ)": [-11.4, -9.2, -7.7], "ωB97M-V": [-10.3, -8.3, -6.9], "spread": [4.7, 3.7, 3.2]}}]}}, "on_the_layer_with_one_molecule_missing": {"the_layer_alone": {"room_above_the_roomiest_site_Å": 4.3, "gap_eV": {"r²SCAN+rVV10": 5.1, "HSE06-D3(BJ)": 6.26}, "band_edges_from_the_vacuum_eV": {"r²SCAN+rVV10": {"highest_filled": -6.59, "lowest_empty": -1.48}, "HSE06-D3(BJ)": {"highest_filled": -7.46, "lowest_empty": -1.2}}, "dipole_e_Å": -0.13}, "binding": {"value": {"quantity": "adsorption energy of the whole precursor, which is negative where it binds", "eV": {"r²SCAN+rVV10": -0.66, "HSE06-D3(BJ)": -0.74, "optB88-vdW": -0.92, "rev-vdW-DF2": -0.58, "ωB97M-V": -0.72}, "agreement": "The slab's 5 methods with dispersion agree on the sign, and span 0.34 eV, or 52% of r²SCAN+rVV10's value."}, "held_by": "no bond or hydrogen bond, going by distances", "shortest_distances_Å": {"its O to the face's H": 2.53}, "height_of_its_Mo_above_the_undisturbed_layer's_highest_heavy_atom_Å": -0.5, "bader_charge_of_the_bound_molecule_e": -0.02}, "reactions": [{"sort": "loss of its CO to the gas", "equation": "Mo(CO)₆ → Mo(CO)₅* + CO", "outcome": "DFT converged a saddle, which in the learned potential leads from the whole precursor to the products. On the way in between the inhibitors, the potential found no hump that lay above both its own top of the reaction and a level 1.1 eV under the gas.", "values": [{"quantity": "energy of the saddle, from the layer and the gas apart", "eV": {"r²SCAN+rVV10": 0.73, "HSE06-D3(BJ)": 0.67, "optB88-vdW": 0.48, "rev-vdW-DF2": 0.85, "ωB97M-V": 0.59}, "agreement": "The slab's 5 methods with dispersion agree on the sign, and span 0.37 eV, or 51% of r²SCAN+rVV10's value."}, {"quantity": "barrier, from the bound precursor to the saddle", "eV": {"r²SCAN+rVV10": 1.39, "HSE06-D3(BJ)": 1.41, "optB88-vdW": 1.39, "rev-vdW-DF2": 1.42, "ωB97M-V": 1.31}, "agreement": "The slab's 5 methods with dispersion span 0.11 eV, or 8% of r²SCAN+rVV10's value."}, {"quantity": "that top less the same reaction's on the clean face, each from its own reactants apart, in its own cell and at its own best site, which needn't be the same one", "eV": {"r²SCAN+rVV10": 0.35, "HSE06-D3(BJ)": 0.41, "optB88-vdW": 0.33, "rev-vdW-DF2": 0.33, "ωB97M-V": 0.37}, "agreement": "The slab's 5 methods with dispersion agree on the sign, and span 0.08 eV, or 23% of r²SCAN+rVV10's value."}, {"quantity": "reaction energy with all the products on the surface, from the layer and the gas apart", "eV": {"r²SCAN+rVV10": 0.37, "HSE06-D3(BJ)": 0.26, "optB88-vdW": 0.07, "rev-vdW-DF2": 0.47, "ωB97M-V": 0.16}, "agreement": "The slab's 5 methods with dispersion agree on the sign, and span 0.40 eV, or 108% of r²SCAN+rVV10's value."}, {"quantity": "reaction energy with its last product in the gas, from the layer and the gas apart", "eV": {"r²SCAN+rVV10": 0.61, "HSE06-D3(BJ)": 0.55, "optB88-vdW": 0.42, "rev-vdW-DF2": 0.7, "ωB97M-V": 0.43}, "agreement": "The slab's 5 methods with dispersion agree on the sign, and span 0.28 eV, or 46% of r²SCAN+rVV10's value."}], "states": [{"state": "the reaction's top", "energy_eV": 0.73, "lengths_Å": {"Mo144–O94": 2.9, "Mo144–C145": 2.96}, "height_of_its_Mo_above_the_undisturbed_layer's_highest_heavy_atom_Å": -1.1, "bonded_neighbours_Å": {"O94": "H95 0.98, Si79 1.61", "Mo144": "C155 1.93, C147 2.04, C151 2.04, C149 2.05, C153 2.06", "C145": "O146 1.13"}, "bader_charges_e": {"O94": -1.5, "Mo144": 1.44, "C145": 1.17}, "gap_eV": {"r²SCAN+rVV10": 2.62, "HSE06-D3(BJ)": 3.36}, "dipole_e_Å": -0.74}, {"state": "the products on the surface", "energy_eV": 0.37, "lengths_Å": {"Mo144–O94": 2.44, "Mo144–C145": 6.21}, "height_of_its_Mo_above_the_undisturbed_layer's_highest_heavy_atom_Å": -1.3, "bonded_neighbours_Å": {"O94": "H95 0.98, Si79 1.63, Mo144 2.44", "Mo144": "C155 1.94, C151 2.03, C147 2.04, C153 2.05, C149 2.05, O94 2.44", "C145": "O146 1.13"}, "bader_charges_e": {"O94": -1.5, "Mo144": 1.45, "C145": 1.21}, "gap_eV": {"r²SCAN+rVV10": 2.9, "HSE06-D3(BJ)": 3.63}, "dipole_e_Å": -0.85}, {"state": "the surface without what leaves", "energy_eV": 0.61, "lengths_Å": {"Mo144–O94": 2.45}, "height_of_its_Mo_above_the_undisturbed_layer's_highest_heavy_atom_Å": -1.3, "bonded_neighbours_Å": {"O94": "H95 0.98, Si79 1.63, Mo144 2.45", "Mo144": "C155 1.94, C151 2.03, C147 2.04, C153 2.05, C149 2.05, O94 2.45"}, "bader_charges_e": {"O94": -1.5, "Mo144": 1.45}, "gap_eV": {"r²SCAN+rVV10": 2.9, "HSE06-D3(BJ)": 3.63}, "dipole_e_Å": -0.85}]}, {"sort": "an attack at a lone pair of the inhibitor's O", "equation": "[C₅H₉O₂]* + Mo(CO)₆ → [C₅H₉O₂]Mo(CO)₅* + CO"}], "rates": {"celsius": [150, 250, 350], "gas_pressure_Pa": 10, "log10_collisions_with_a_site_per_second": [4.2, 4.2, 4.1], "the_whole_molecule": {"vibrations": "estimated", "entropy_of_adsorption_J_per_mol_K_at_250_C_and_1_bar": -162, "desorption": {"log10_prefactor_per_second_at_250_C": 16.4, "arrhenius_activation_energy_eV_at_250_C": {"r²SCAN+rVV10": 0.55, "rev-vdW-DF2": 0.46, "optB88-vdW": 0.8, "HSE06-D3(BJ)": 0.63, "ωB97M-V": 0.61}, "log10_rate_constant_per_second": {"r²SCAN+rVV10": [9.8, 11.1, 11.9], "rev-vdW-DF2": [10.9, 12.0, 12.7], "optB88-vdW": [6.8, 8.7, 9.9], "HSE06-D3(BJ)": [8.9, 10.3, 11.3], "ωB97M-V": [9.2, 10.6, 11.5], "spread": [4.1, 3.3, 2.8]}}, "log10_share_of_sites_taken_if_it_did_not_react": {"r²SCAN+rVV10": [-5.6, -7.0, -7.8], "rev-vdW-DF2": [-6.7, -7.8, -8.6], "optB88-vdW": [-2.6, -4.5, -5.8], "HSE06-D3(BJ)": [-4.7, -6.2, -7.2], "ωB97M-V": [-5.0, -6.4, -7.4], "spread": [4.1, 3.3, 2.8]}}, "reactions": [{"equation": "Mo(CO)₆ → Mo(CO)₅* + CO", "vibrations": "calculated and estimated", "over_its_transition_state_from_the_bound_molecule": {"log10_prefactor_per_second_at_250_C": 13.0, "log10_rate_constant_per_second": {"r²SCAN+rVV10": [-3.4, -0.3, 1.9], "rev-vdW-DF2": [-3.8, -0.6, 1.6], "optB88-vdW": [-3.4, -0.3, 1.8], "HSE06-D3(BJ)": [-3.6, -0.4, 1.7], "ωB97M-V": [-2.4, 0.5, 2.5], "spread": [1.4, 1.1, 0.9]}}, "log10_rate_per_site_per_second_if_it_were_the_only_reaction": {"r²SCAN+rVV10": [-9.0, -7.2, -6.0], "rev-vdW-DF2": [-10.5, -8.4, -7.0], "optB88-vdW": [-6.0, -4.8, -3.9], "HSE06-D3(BJ)": [-8.3, -6.6, -5.5], "ωB97M-V": [-7.4, -5.9, -4.8], "spread": [4.5, 3.6, 3.1]}}, {"equation": "[C₅H₉O₂]* + Mo(CO)₆ → [C₅H₉O₂]Mo(CO)₅* + CO, where the inhibitor's group is in square brackets", "vibrations": "calculated and estimated", "over_its_transition_state_from_the_bound_molecule": {"log10_prefactor_per_second_at_250_C": 12.7, "arrhenius_activation_energy_eV_at_250_C": {"r²SCAN+rVV10": 1.31, "rev-vdW-DF2": 1.33, "optB88-vdW": 1.33, "HSE06-D3(BJ)": 1.34, "ωB97M-V": 1.29}, "log10_rate_constant_per_second": {"r²SCAN+rVV10": [-2.9, 0.1, 2.1], "rev-vdW-DF2": [-3.1, -0.1, 1.9], "optB88-vdW": [-3.2, -0.1, 1.9], "HSE06-D3(BJ)": [-3.3, -0.3, 1.8], "ωB97M-V": [-2.6, 0.3, 2.3], "spread": [0.7, 0.6, 0.5]}}, "log10_reverse_rate_constant_per_second": {"r²SCAN+rVV10": [8.1, 8.9, 9.4], "rev-vdW-DF2": [8.5, 9.2, 9.6], "optB88-vdW": [7.7, 8.5, 9.1], "HSE06-D3(BJ)": [8.2, 8.9, 9.4], "ωB97M-V": [6.8, 7.8, 8.5], "spread": [1.7, 1.4, 1.1]}, "desorption_of_its_by_product": "at once", "log10_chance_that_a_colliding_molecule_reacts_before_it_leaves": {"r²SCAN+rVV10": [-12.7, -11.0, -9.8], "rev-vdW-DF2": [-14.0, -12.1, -10.7], "optB88-vdW": [-10.0, -8.8, -8.0], "HSE06-D3(BJ)": [-12.2, -10.6, -9.5], "ωB97M-V": [-11.8, -10.3, -9.2], "spread": [4.0, 3.3, 2.7]}, "log10_rate_per_site_per_second_if_it_were_the_only_reaction": {"r²SCAN+rVV10": [-8.5, -6.9, -5.7], "rev-vdW-DF2": [-9.8, -7.9, -6.6], "optB88-vdW": [-5.8, -4.7, -3.9], "HSE06-D3(BJ)": [-8.0, -6.5, -5.4], "ωB97M-V": [-7.6, -6.1, -5.1], "spread": [4.0, 3.2, 2.7]}}]}}, "run_times": ["annealing of the layer with the learned potential PET-MAD and D3(BJ), 2 runs (143 to 157 atoms): 914 to 1,053 s each on 16 vCPUs (Intel Xeon).", "search for the precursor's poses on the layer with the learned potential PET-MAD and D3(BJ), 2 runs (156 to 170 atoms): 732 to 971 s each on 16 vCPUs (AMD EPYC).", "search for the precursor's reaction in the layer with the learned potential PET-MAD and D3(BJ), 4 runs (156 to 170 atoms): 2,501 to 3,114 s each on 16 vCPUs (AMD EPYC).", "r²SCAN+rVV10 relaxation of a molecule in the DFT code, with the learned potential PET-MAD choosing the steps, 2 runs (2 to 13 atoms): 14 to 85 s each on 8 vCPUs (AMD EPYC).", "r²SCAN+rVV10 single point of a molecule in the DFT code, with a search for lower electronic states, 2 runs (2 to 13 atoms): 18 to 46 s each on 8 vCPUs (AMD EPYC).", "r²SCAN+rVV10 relaxation, with the learned potential PET-MAD choosing the steps, 24 runs (143 to 170 atoms): 36 to 406 s each on 16 vCPUs (AMD EPYC, Intel Xeon).", "anneals by molecular dynamics, and relaxations with a learned potential, and not DFT, 6 runs (156 to 170 atoms): 65 to 216 s each on one shared H100.", "r²SCAN+rVV10 single point, with a search for lower electronic states, 16 runs (143 to 170 atoms): 76 to 734 s each on 16 vCPUs (AMD EPYC, Intel Xeon).", "r²SCAN+rVV10 search for a saddle in the DFT code, with the learned potential PET-MAD choosing the steps, 7 runs (156 to 170 atoms): 128 to 388 s each on 16 vCPUs (AMD EPYC, Intel Xeon).", "rev-vdW-DF2 single point, with a search for lower electronic states, 2 runs (143 to 157 atoms): 45 to 147 s each on 16 vCPUs (AMD EPYC, Intel Xeon).", "optB88-vdW single point, with a search for lower electronic states, 2 runs (143 to 157 atoms): 42 to 43 s each on 16 vCPUs (AMD EPYC).", "HSE06-D3(BJ) single point, with a search for lower electronic states, 2 runs (143 to 157 atoms): 256 to 343 s each on 16 vCPUs (Intel Xeon).", "ωB97M-V single point, with a search for lower electronic states, 2 runs (143 to 157 atoms): 939 to 962 s each on 16 vCPUs (Intel Xeon).", "rev-vdW-DF2 single point of a molecule in the DFT code, with a search for lower electronic states, 2 runs (2 to 13 atoms): 12 to 25 s each on 8 vCPUs (AMD EPYC).", "optB88-vdW single point of a molecule in the DFT code, with a search for lower electronic states, 2 runs (2 to 13 atoms): 10 to 25 s each on 8 vCPUs (AMD EPYC).", "HSE06-D3(BJ) single point of a molecule in the DFT code, with a search for lower electronic states (13 atoms): 9 s on one H200.", "ωB97M-V single point of a molecule in the DFT code, with a search for lower electronic states (13 atoms): 17 s on one H200.", "HSE06-D3(BJ) single point of a molecule in the DFT code, with a search for lower electronic states (2 atoms): 11 s on 8 vCPUs (AMD EPYC).", "ωB97M-V single point of a molecule in the DFT code, with a search for lower electronic states (2 atoms): 28 s on 8 vCPUs (AMD EPYC).", "rev-vdW-DF2 single points on 7 structures in the DFT code, with a search for lower electronic states, 2 runs (156 to 170 atoms): 315 to 366 s each on 16 vCPUs (AMD EPYC).", "optB88-vdW single points on 7 structures in the DFT code, with a search for lower electronic states, 2 runs (156 to 170 atoms): 324 to 838 s each on 16 vCPUs (AMD EPYC, Intel Xeon).", "HSE06-D3(BJ) single points on 7 structures in the DFT code, with a search for lower electronic states, 2 runs (156 to 170 atoms): 3,202 to 4,150 s each on 16 vCPUs (Intel Xeon).", "ωB97M-V single points on 7 structures in the DFT code, with a search for lower electronic states, 2 runs (156 to 170 atoms): 5,986 to 12,216 s each on 16 vCPUs (AMD EPYC, Intel Xeon).", "r²SCAN+rVV10 force constants by finite differences in the DFT code, 7 runs (143 to 170 atoms): 127 to 3,876 s each on 16 vCPUs (AMD EPYC, Intel Xeon).", "r²SCAN+rVV10 force constants by finite differences in the DFT code (13 atoms): 432 s on 8 vCPUs (AMD EPYC)."]}